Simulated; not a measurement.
{"formula": "Fr2KInBr6", "space_group": "Fm-3m", "property": "spin–orbit splittings at the band edges", "method": {"name": "r²SCAN with spin–orbit coupling", "program": "dft", "known_error": "In our tests on 11 semiconductors with no atom heavier than tellurium, r²SCAN's split-off energies were typically 5% under the measured ones (in Carrier and Wei, arXiv:cond-mat/0403409), while its gaps are usually too narrow, and its spin splittings have had only one test against measurement (Sakano et al., arXiv:1205.3005)."}, "notes": ["The bands, and so the gap, were made self-consistent with spin–orbit coupling, with no atom moved.", "The crystal has an inversion, which with time reversal keeps every level twofold, so no band's spins are split.", "The remaining notes are on the crystal's structure and ground state.", "Nearly all the compounds of Fr from which the hull is built are copies of like elements' compounds, so a missing competing phase is likelier than usual.", "The gap of a halide in r²SCAN+rVV10 is typically 25 to 35% too narrow, by our tests."], "values": {"r²SCAN_gap_without_the_coupling_eV": 3.11, "r²SCAN_gap_with_the_coupling_eV": 3.01, "valence_top_at": "Γ", "conduction_bottom_at": "Γ", "valence_split_off_energy_eV": 0.29, "valence_spin_splitting_meV": 0, "valence_spin_splitting_coefficient_α_eV_Å": 0, "conduction_spin_splitting_meV": 0, "conduction_spin_splitting_coefficient_α_eV_Å": 0}, "structure": {"cell": {"a": 11.467}, "sites": [["Fr", "8c", 0.25, 0.25, 0.25], ["K", "4a", 0, 0, 0], ["In", "4b", 0.5, 0.5, 0.5], ["Br", "24e", 0.2672, 0, 0]], "relaxed_in": "r²SCAN+rVV10", "starting_structure": "a guess, made by putting other elements into another crystal's structure, with its cell estimated from like compounds, by learned potentials and a fit to DFT's volumes"}, "ground_state": {"method": "r²SCAN+rVV10", "program": "dft", "energy_above_hull_meV_per_atom": 8, "magnetic_order": "none"}, "notes_on_the_results": {"notes": ["Without the coupling, the valence edge at Γ is a threefold level. With it, the edge there is fourfold, counting spins, and the nearest twofold level lies 289 meV lower, which is taken as the split-off energy. Another fourfold level lies between them, 241 meV from the edge. It is taken as part of a second threefold level, which without the coupling lies 338 meV from the edge. Both assignments rest on the levels' degeneracies, and their orbitals weren't examined.", "Without the coupling, the conduction edge isn't a threefold level that lies clear of the other bands, so it gets no split-off energy."]}, "run_times": {"this_property": ["r²SCAN single point, 2 runs (10 atoms): 6 s (3×3×3 k-mesh) and 17 s (5×5×5 k-mesh) on 4 vCPUs (Intel Xeon).", "r²SCAN single point with band energies, 2 runs (10 atoms, 3×3×3 k-mesh): 7 s (bands at 2 k-points) and 13 s (bands at 22 k-points) on 4 vCPUs (Intel Xeon).", "r²SCAN+SOC single point with band energies (10 atoms, 3×3×3 k-mesh, with a search for the band edges over many further k-points): 24 s on 16 vCPUs (AMD EPYC).", "Together these used 9.3 vCPU-minutes."]}}